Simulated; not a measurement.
{"formula": "Zr", "space_group": "P6_3/mmc", "property": "sound speeds, the Debye temperature, and rough estimates of the thermal conductivity", "method": {"name": "Christoffel's equation for sound, starting from the crystal as relaxed in r²SCAN+D3", "program": "dft", "run_in": "r²SCAN+D3", "by_quantity": ["Debye temperature, longitudinal speed of sound, transverse speed of sound: r²SCAN+D3, from the elastic constants"], "in_general": "The elastic constants, from strained cells in the ground state's own method, give the speeds and the Debye temperature. Cahill's model gives the conductivity of a glass, and Slack's formula a rough one for the crystal, with no scattering calculated and the anharmonicity guessed from Poisson's ratio. In our test on 51 measured crystals, with r²SCAN's elastic constants, Slack's was typically off by a factor of 2.6, either way. The ground state's own program gives the stresses. Our own scripts fit the elastic constants to them, and apply the published formulas."}, "values": {"longitudinal_sound_speed_of_a_polycrystal_in_km/s": 4.82, "shear_sound_speed_of_a_polycrystal_in_km/s": 2.51, "Debye_mean_of_the_sound_speeds_in_km/s": 2.8, "highest_sound_speed_in_any_direction_in_km/s": 5.14, "lowest_sound_speed_in_any_direction_in_km/s": 2.24, "acoustic_impedance_of_a_polycrystal_in_MRayl": 31.6, "Debye_temperature_from_the_elastic_constants_in_K": 293, "least_lattice_thermal_conductivity_at_300_K_by_Cahill's_model_in_W/(m_K)": 0.63, "lattice_thermal_conductivity_at_300_K_by_Slack's_formula_in_W/(m_K)": null}, "structure": {"cell": {"a": 3.225, "c": 5.125}, "sites": [["Zr", "2c", "1/3", "2/3", 0.25]], "relaxed_in": "r²SCAN+D3", "starting_structure": "a measured one from the Crystallography Open Database"}, "notes_on_the_results": {"notes": ["Sound, from the elastic constants by the DFT code's r²SCAN+D3: in a polycrystal 4.82 km/s lengthwise and 2.51 in shear, from a bulk modulus of 97.4 GPa, a shear modulus of 41.3 GPa and a density of 6.56 g/cm³. Its acoustic impedance is 31.6 MRayl.", "The three waves' speeds in km/s are 4.89, 2.66 and 2.24 along a; 5.14, 2.24 and 2.24 along c. Over all directions they range from 2.24 to 5.14.", "Debye temperature: 293 K, from a mean speed of 2.80 km/s, which is over the single crystal's directions and weights the slowest waves most.", "Cahill's model gives 0.63 W/(m K) at 300 K for the conductivity that its lattice would have as a glass, which is roughly the least that it could have.", "In r²SCAN+D3 it is a metal, whose electrons carry and scatter heat, so Slack's estimate is left out."]}, "run_times": {"this_calculation": ["r²SCAN+D3 relaxation in a fixed cell for the elastic constants, 4 runs (2 atoms, 10,000 k-points): from 3 s (1 step) to 65 s (3 steps) on 16 vCPUs, summing to 2.1 min."]}}